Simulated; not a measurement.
{"formula": "V3S4", "space_group": "C2/m", "property": "relaxed structure and formation energy", "method": {"name": "r²SCAN", "program": "dft", "known_error": "On magnetic metals in our tests, it missed measured formation enthalpies by 0.08 eV per atom and volumes by 2% on average. Its competing phases and elements may have used one too. Put on one zero, their energies agreed within 0.13 meV per atom in nine of ten, but about one magnetic run in fifty ended in another state."}, "notes": ["A learned potential took the relaxation's first steps, and DFT finished it. No distortion of lower symmetry was looked for, except any that an order of spins or orbitals brings, so the crystal may be unstable against one.", "The hull is built from a list of measured and predicted phases of these elements, in the same method. Most of those were relaxed by a learned potential and then loosely by DFT, which in a few left the potential's cell as it was.", "In our tests the cohesive energies of 22 transition metals missed by 0.4 eV per atom on average, and a compound carries its elements' errors in proportion.", "A label such as V1 counts that element's sites, in the structure's order.", "The formation energy is relative to bcc V and orthorhombic S₈.", "r²SCAN can give a metal moments that are too large, or that the real one lacks, and can choose the wrong order.", "r²SCAN's large moments on V made several metals' volumes over 5% too large in our tests."], "caution": "Some of these results are doubtful; see the notes after them.", "structure": {"cell": {"a": 12.696, "b": 3.401, "c": 6.013, "beta": 116.42}, "sites": [["V", "2a", 0, 0, 0], ["V", "4i", 0.2596, 0, 0.2921], ["S", "4i", 0.1165, 0, 0.4458], ["S", "4i", 0.3645, 0, 0.0233]], "relaxed_in": "r²SCAN", "before_relaxation": {"source": "a measured one from the Crystallography Open Database", "space_group": "C2/m", "cell": {"a": 12.599, "b": 3.282, "c": 5.867, "beta": 115.66}, "sites": [["V", "2a", 0, 0, 0], ["V", "4i", 0.256, 0, 0.303], ["S", "4i", 0.113, 0, 0.453], ["S", "4i", 0.36, 0, 0.028]]}}, "values": {"formation_energy_eV_per_atom": -1.304, "energy_above_hull_meV_per_atom": 0, "cohesive_energy_eV_per_atom": 4.99, "band_gap_eV": 0.0, "states_at_fermi_level_per_eV_per_atom": 0.07, "unenhanced_sommerfeld_coefficient_mJ_per_K2_per_mol_of_atoms": 0.17, "density_g_per_cm3": 4.01, "volume_Å3_per_atom": 16.61, "magnetic_order": "antiferromagnetic", "kind_of_order_is_decided_in_this_method": true, "net_moment_μB_per_formula_unit": 0.0, "dimensions_of_bonding": 3, "is_polar": false, "nearest_neighbours_Å": {"V–S": 2.38}, "neighbours": {"V1": "6 S (2 at 2.42 and 4 at 2.47 Å) and 2 V at 2.97 Å [VS₆ octahedron]", "V2": "6 S (3 at 2.38 and 3 at 2.51 Å) and 3 V (1 at 2.97 and 2 at 3.12 Å) [VS₆ octahedron, angles 81 to 98°]", "S1": "4 V (3 at 2.38 and 1 at 2.42 Å)", "S2": "5 V (2 at 2.47 and 3 at 2.51 Å)"}, "lowest_mixture_of_other_formulas": [{"formula": "V5S6", "space_group": "P-31c", "share_of_atoms": 0.629, "formation_energy_eV_per_atom": -1.308, "structure_is_by_analogy": true}, {"formula": "V5S8", "space_group": "C2/m", "share_of_atoms": 0.371, "formation_energy_eV_per_atom": -1.2, "structure_is_from": "the Materials Project"}], "energy_above_that_mixture_meV_per_atom": -36}, "measured": ["Measured at an unlisted temperature: a = 12.599 Å, b = 3.282 Å, c = 5.867 Å and β = 115.66° (Revue de Chimie Minerale 11, 624, 1974; COD 1537894). The relaxed volume is 6.3% larger. In the measured cell, the relaxed fractional coordinates put every atom within 0.10 Å of its measured place. One V atom's 2 nearest V in the measured crystal lie at a mean of 2.89 Å, and in the relaxed one the same atoms lie at a mean of 3.12 Å. Either the calculation or the measurement may be at fault, since published coordinates are often much less sure than the cell.", "The measured magnetic order is antiferromagnetic, at low temperature (quoted by Kitaoka and Yasuoka, Journal of the Physical Society of Japan, 1980).", "The measured Néel temperature is about 8 K (quoted by Sonego et al., Journal of Physics: Condensed Matter, 2026).", "A real order can be non-collinear, or repeat over a longer distance than any of the few arrangements that are calculated.", "Measured: volume 15.62 Å³/atom (diffraction)."], "notes_on_the_results": {"notes": ["The states at the Fermi level are averaged over about 0.1 eV. Its bands overlap so little that this average may be what gives it most of them, so they and the Sommerfeld coefficient are only rough.", "Its volume ends 6% larger than in the measured structure from which it began, which is beyond the usual error.", "Through its 6 S, V1 shares faces with 2 V, edges with 2 V, and corners with 12 V (V–S–V 128 to 130°). Through its 6 S, V2 shares a face with 1 V, edges with 6 V, and corners with 6 V (V–S–V 128 to 130°).", "Another structure of this formula, a measured one (COD 2001605) in space group P6_3/m, lies 49 meV per atom above the crystal.", "In its magnetic order, a distortion strains the crystal by up to 1.0% and shifts atoms by up to 0.02 Å, which is averaged out in the structure that is given. Before that averaging, V2 has 6 S at 2.35 to 2.52 Å.", "It has no gap, as the valence and conduction bands overlap, by at least 0.05 eV.", "Its bands, in r²SCAN, touch or overlap only slightly, and that functional can close a real gap."]}, "run_times": {"relaxation_and_ground_state": ["r²SCAN single point, 21 runs: from 7 s (7 atoms, 432 k-points, light settings) to 2.2 min (7 atoms, 768 k-points, spin-polarised) on 4 vCPUs, summing to 10 min.", "r²SCAN single point, 15 runs (spin-polarised): from 4 s (7 atoms, 450 k-points, light settings) to 27 s (14 atoms, 240 k-points, light settings) on 16 vCPUs, summing to 2.9 min.", "r²SCAN single point (14 atoms, 192 k-points, spin-polarised, light settings): 3 s on one H100 GPU.", "r²SCAN relaxation, 5 runs (spin-polarised): from 7 s (7 atoms, 384 k-points, 2 steps) to 32 s (14 atoms, 210 k-points, 9 steps) on 16 vCPUs, summing to 88 s.", "r²SCAN relaxation (7 atoms, 384 k-points, spin-polarised, 6 steps): 43 s on 4 vCPUs (Intel Xeon 6975P-C).", "r²SCAN single point with band energies, 2 runs (14 atoms, 432 k-points, spin-polarised): 15 s (bands at 37 k-points) and 52 s (bands at 484 k-points) on 16 vCPUs.", "r²SCAN single point with band energies (14 atoms, 432 k-points, bands at 30 k-points, spin-polarised): 1.9 min on 4 vCPUs (Intel Xeon Platinum 8488C).", "Together these used 2.3 vCPU-hours and 3 s of an H100."]}}